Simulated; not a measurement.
{"property": "XPS core-level shifts at a defect", "host": "tetragonal SrTiO₃", "formula": "SrTiO3", "space_group": "I4/mcm", "defect": "Hg on a site of Ti", "symbol": "Hg_Ti(-2)", "charge": -2, "series": ["Core-level shifts of the host's atoms around a guest on a site of Ti in tetragonal SrTiO₃"], "method": "Every value is calculated by DFT, and not measured, in the plane-wave PAW program VASP 6.6.1. The cell has 130 sites, on a lattice from r²SCAN in our DFT code, with one mean-value k-point, a cutoff of 410 eV and the PAW files Hg, O, Sr_sv and Ti_sv. The start is the lowest state of this charge in an earlier search of many sites, shapes and spins, in r²SCAN and HSE06. Its relaxation is in the meta-GGA r²SCAN, as a closed shell. That state's bonds, charges and core levels are used to choose at most three atoms, within 5.5 Å of the defect. On that structure, r²SCAN, the screened hybrid HSE06 and the GGA PBEsol give each one's binding energy as the difference of two total energies (ΔSCF), without and with a whole core hole. Its electron leaves the cell, the valence electrons relax, and the atoms and the other core electrons are held. The hole has no spin, and there is no spin–orbit coupling. Such an energy holds a constant of the PAW file, so only its shift is given, from a reference in the same supercell. Our own code aligns each cell with the perfect one by its far atoms' core levels, and takes out the potential of a charged defect's images, as Kumagai and Oba's point charges (Phys. Rev. B 89, 195205) in the crystal's calculated static permittivity. Bader charges are from critic2, with the smooth valence density summed in the whole density's basins, so they can differ from all-electron ones. The warm-ups start from neutral atoms' density, which in a charged cell draws a harmless warning from VASP's mixer (BRMIX).", "definitions": "A positive shift is to a higher binding energy. It's that between two peaks of one sample, with one Fermi level, in the limit of few defects. A defect that moves the Fermi level also moves all the peaks together, which isn't counted. A charged defect's own potential is counted, with no screening by free carriers or by a nearby defect of the other sign. The initial-state part is from the Kohn–Sham core level in the ground state, and the screening part is the rest, which is negative where the electrons screen the hole better than at the reference. The final state is the one that an SCF with a closed shell reached, and there are no satellites, widths or intensities. Few atoms lie beside a dilute defect, so a shift doesn't show that its peak could be seen. A small v is a vacancy.", "lab_check": "This method missed its lab check, whose mark was a mean miss of 25%. On 36 shifts of a host's atom with one or two known bonds changed, r²SCAN's mean miss was 0.63 eV, or 56% of the measured shifts' mean size (59% in HSE06 and 52% in PBEsol). Of the 34 that were measured at 0.3 eV or more, it gave 33 the right sign and 1 almost no shift, but it gave the smaller shift of Si–H in silicon the wrong sign. All are lines of O, C, Si, Ge or As, so no metal's line was checked, and none was measured at a lone defect in a bulk crystal. They are of the same bond at a surface, at an interface or in a film, where its strain, screening and charge differ. Our shift was too large in 13 of the 14 where our defect was charged (mostly O–H), and too small in 15 of the 22 where it was neutral. On 6 shifts between two forms of a guest, mostly in heavily doped or implanted samples, r²SCAN's mean miss was 2.55 eV (89%), with every sign right. Most of that miss is from two shifts in SiO₂ between forms of opposite charge, which it made about 2.5 times too large.", "known_error": "In our tests in r²SCAN, a cell about twice as large moved 35 shifts at 16 charged defects by a mean 0.02 eV (1.5% of their mean size) and at most 0.08, and 12 shifts at 6 neutral ones by a mean 0.04 eV (6%) and at most 0.15, at a deep defect in silicon. A cutoff of 600 eV with harder PAW files for the light elements moved 20 shifts by a mean 0.01 eV (0.7%). Like atoms' core levels in the perfect cells differ by up to 0.04 eV, and mostly by under 0.01, so a shift of under 0.1 eV means little. Searching 47 defects again, with three times the random moves, found a state that was over 0.1 eV lower at 5 of their 154 stable charges (3%), all in oxides.", "notes": ["Hg's own line isn't given, as this defect is the reference for Hg's other forms in this crystal."], "lines": [{"line": "O 1s", "atom": "O6", "which": "the O whose bonds the defect changes most, or one of several such, which is on or near a site of its own, 2.2 Å from the nearest part of the defect", "neighbours_in_r²SCAN": "1 Ti at 1.80 Å, 1 Hg at 2.23 Å and 3 Sr at 2.49 to 2.91 Å", "Bader_charge_in_r²SCAN_e": -1.22, "against": "the line of O on the same kind of site in the perfect crystal", "shift_eV": {"r²SCAN": -0.16, "HSE06": -0.21, "PBEsol": -0.11}, "shift_from_the_mean_line_of_all_its_sites_eV": {"r²SCAN": -0.15, "HSE06": -0.2, "PBEsol": -0.1}, "agreement_between_methods": "The three methods agree on the sign. They span 0.10 eV, or 62% of their mean size.", "parts_in_r²SCAN_eV": {"initial_state": -0.08, "screening": -0.08}, "alignment_and_images_included_in_r²SCAN_eV": 0.0, "reference_sites_in_r²SCAN": [{"share": 0.67, "neighbours": "2 Ti at 1.96 Å and 4 Sr at 2.67 to 2.85 Å", "Bader_charge_e": -1.31, "shift_from_the_mean_eV": 0.0}, {"is_this_atom's": true, "share": 0.33, "neighbours": "2 Ti at 1.96 Å and 4 Sr at 2.76 Å", "Bader_charge_e": -1.31, "shift_from_the_mean_eV": 0.01}]}, {"line": "Sr 3d", "atom": "Sr8", "which": "the Sr whose bonds the defect changes most, or one of several such, which is on or near a site of its own, 3.3 Å from the nearest part of the defect", "neighbours_in_r²SCAN": "12 O at 2.59 to 3.02 Å", "Bader_charge_in_r²SCAN_e": 1.62, "against": "the line of Sr in the perfect crystal", "shift_eV": {"r²SCAN": 0.26, "HSE06": 0.27, "PBEsol": 0.25}, "agreement_between_methods": "The three methods agree on the sign. They span 0.02 eV, or 8% of their mean size.", "parts_in_r²SCAN_eV": {"initial_state": 0.28, "screening": -0.02}, "alignment_and_images_included_in_r²SCAN_eV": 0.01, "reference_sites_in_r²SCAN": [{"neighbours": "12 O at 2.67 to 2.85 Å", "Bader_charge_e": 1.63}]}, {"line": "Ti 2p", "atom": "Ti20", "which": "of the Ti at and around the defect, the one with the largest initial-state shift, which is on or near a site of its own, 3.9 Å from the nearest part of the defect", "neighbours_in_r²SCAN": "6 O at 1.80 to 2.03 Å", "Bader_charge_in_r²SCAN_e": 2.26, "against": "the line of Ti in the perfect crystal", "shift_eV": {"r²SCAN": -0.34, "HSE06": -0.39, "PBEsol": -0.3}, "agreement_between_methods": "The three methods agree on the sign. They span 0.09 eV, or 26% of their mean size.", "parts_in_r²SCAN_eV": {"initial_state": -0.37, "screening": 0.03}, "alignment_and_images_included_in_r²SCAN_eV": 0.01, "reference_sites_in_r²SCAN": [{"neighbours": "6 O at 1.96 Å", "Bader_charge_e": 2.29}]}], "structure_in_r²SCAN": {"shape": "One Hg lies on a 6-fold site of Ti, with 6 O at 2.19 to 2.23 Å.", "largest_force_eV_per_Å": 0.03, "nearest_and_most_shifted_atoms": {"columns": "atom, x, y and z (Å from the defect's middle), Bader charge (e), and initial-state shift (eV; O 1s, Sr 3d and Ti 2p) from its own site in the perfect crystal, or for one of the defect's own atoms from its reference", "rows": ["Hg1 0.000 0.000 0.000 +1.11 –", "O2 1.226 1.803 -0.177 -1.22 -0.03", "O3 -0.074 -0.354 -2.159 -1.23 -0.03", "O4 1.642 -1.398 0.386 -1.22 -0.03", "O5 -1.408 -1.696 0.307 -1.22 -0.08", "O6 -0.128 0.342 2.196 -1.22 -0.08", "O7 -1.795 1.308 -0.212 -1.22 -0.08", "Sr8 2.715 0.002 -1.962 +1.62 +0.28", "Sr9 -2.766 -0.004 1.954 +1.62 +0.12", "Sr10 -0.059 -2.828 -1.949 +1.61 +0.02", "Sr11 -0.090 2.808 -1.984 +1.61 +0.01", "Sr12 -0.022 2.816 1.977 +1.62 -0.04", "Sr13 2.758 0.024 2.060 +1.61 +0.00", "Sr14 0.003 -2.805 1.996 +1.62 -0.02", "Sr15 -2.821 -0.029 -2.019 +1.62 -0.02", "Ti16 2.741 2.768 0.022 +2.27 -0.34", "Ti17 2.749 -2.773 0.002 +2.27 -0.34", "Ti18 -0.044 -0.018 -3.936 +2.27 -0.32", "Ti19 -2.811 2.768 0.028 +2.27 -0.33", "Ti20 -2.818 -2.767 0.004 +2.26 -0.37", "Ti21 -0.026 0.003 3.956 +2.27 -0.34"]}, "primitive_cell_Å": ["-5.5178 0.0000 0.0000", "0.0000 -5.5178 0.0000", "2.7589 2.7589 3.9129"], "supercell_matrix": [[-2, 1, 0], [-1, -1, 1], [2, 1, 3]], "nearest_image_Å": 12.3}, "run_times": ["r²SCAN relaxation in VASP, with core levels and a triplet's single point (130 atoms): 3,360 s on 16 vCPUs (AMD EPYC).", "r²SCAN relaxation of the perfect cell in VASP, with core levels and Bader charges (130 atoms): 259 s on 16 vCPUs (AMD EPYC).", "r²SCAN single point in VASP, and its Bader charges in critic2, 2 runs (130 atoms): 186 to 336 s each on 16 vCPUs (AMD EPYC, Intel Xeon).", "r²SCAN single points without a core hole and with each, in VASP, from a semilocal warm-up, 4 runs (130 atoms): 279 to 1,293 s each on 16 vCPUs (AMD EPYC, Intel Xeon).", "HSE06 single point without a core hole, in VASP, from a semilocal warm-up, 2 runs (130 atoms): 1,251 to 1,361 s each on 16 vCPUs (AMD EPYC).", "HSE06 single point with a core hole, in VASP, from a semilocal warm-up, 7 runs (130 atoms): 908 to 1,837 s each on 16 vCPUs (AMD EPYC, Intel Xeon).", "PBEsol single points without a core hole and with each, in VASP, from a semilocal warm-up, 4 runs (130 atoms): 173 to 510 s each on 16 vCPUs (AMD EPYC).", "PBEsol single point without a core hole, in VASP, from a semilocal warm-up (130 atoms): 203 s on 16 vCPUs (AMD EPYC)."]}